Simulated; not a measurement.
{"formula": "V6RuRh5", "space_group": "P2/m", "property": "relaxed structure and formation energy", "method": {"name": "r²SCAN", "program": "dft", "known_error": "On magnetic metals in our tests, it missed measured formation enthalpies by 0.08 eV per atom and volumes by 2% on average. Its competing phases and elements may have used any of our builds. Put on one zero, their energies agreed within 0.13 meV per atom in nine of ten, but about one magnetic run in fifty ended in another state."}, "notes": ["The hull is built from a list of measured and predicted phases of these elements, in the same method. Most of those were relaxed by a learned potential and then loosely by DFT, which in a few left the potential's cell as it was.", "In our tests the cohesive energies of 22 transition metals missed by 0.4 eV per atom on average, and a compound carries its elements' errors in proportion.", "The states at the Fermi level are averaged over about 0.1 eV.", "A label such as V1 counts that element's sites, in the structure's order.", "The formation energy is relative to bcc V, hcp Ru and fcc Rh.", "Our list of phases has no other structure of this formula, so none was compared.", "r²SCAN can give a metal moments that are too large, or that the real one lacks, and can choose the wrong order."], "structure": {"cell": {"a": 4.453, "b": 5.589, "c": 6.542, "beta": 96.81}, "sites": [["V", "2i", 0, 0.2477, 0], ["V", "4o", 0.2818, 0.2481, 0.6907], ["Ru", "1d", 0.5, 0, 0], ["Rh", "1e", 0.5, 0.5, 0], ["Rh", "2m", 0.2186, 0, 0.3569], ["Rh", "2n", 0.2185, 0.5, 0.3539]], "relaxed_in": "r²SCAN", "before_relaxation": {"source": "a calculated one from the Alexandria database", "space_group": "P2/m", "cell": {"a": 4.547, "b": 5.517, "c": 6.599, "beta": 94.48}, "sites": [["V", "2i", 0, 0.2484, 0], ["V", "4o", 0.3358, 0.2481, 0.6697], ["Ru", "1d", 0.5, 0, 0], ["Rh", "1e", 0.5, 0.5, 0], ["Rh", "2m", 0.1656, 0, 0.3355], ["Rh", "2n", 0.1666, 0.5, 0.3341]]}}, "values": {"formation_energy_eV_per_atom": -0.399, "energy_above_hull_meV_per_atom": 25, "cohesive_energy_eV_per_atom": 5.53, "band_gap_eV": 0.0, "states_at_fermi_level_per_eV_per_atom": 0.65, "unenhanced_sommerfeld_coefficient_mJ_per_K2_per_mol_of_atoms": 1.53, "density_g_per_cm3": 9.46, "volume_Å3_per_atom": 13.47, "magnetic_order": "antiferromagnetic", "kind_of_order_is_decided_in_this_method": true, "net_moment_μB_per_formula_unit": 0.0, "dimensions_of_bonding": 3, "is_polar": false, "nearest_neighbours_Å": {"V–V": 2.5, "V–Ru": 2.55, "V–Rh": 2.56}, "neighbours": {"V1": "4 V (2 at 2.50, 1 at 2.77 and 1 at 2.82 Å), 2 Ru at 2.62 Å and 6 Rh (2 at 2.64 and 4 at 2.79 Å) [cuboctahedron]", "V2": "5 V (3 at 2.50 to 2.82 and 2 at 3.32 to 3.34 Å), 1 Ru at 2.55 Å and 7 Rh at 2.56 to 2.68 Å", "Ru": "8 V (4 at 2.55 and 4 at 2.62 Å) and 4 Rh (2 at 2.78 and 2 at 2.79 Å) [cuboctahedron]", "Rh1": "8 V (4 at 2.56 and 4 at 2.64 Å), 2 Rh at 2.76 Å and 2 Ru at 2.79 Å [cuboctahedron]", "Rh2": "8 V at 2.57 to 2.79 Å, 1 Ru at 2.78 Å and 4 Rh (2 at 2.79, 1 at 2.86 and 1 at 2.95 Å)", "Rh3": "8 V at 2.60 to 2.79 Å and 5 Rh at 2.76 to 2.97 Å"}, "lowest_mixture_of_other_formulas": [{"formula": "VRh", "space_group": "Cmmm", "share_of_atoms": 0.667, "formation_energy_eV_per_atom": -0.442, "structure_is_from": "the Materials Project"}, {"formula": "V5Ru3", "space_group": "Cmmm", "share_of_atoms": 0.222, "formation_energy_eV_per_atom": -0.367, "structure_is_from": "Alexandria"}, {"formula": "VRh3", "space_group": "P6_3/mmc", "share_of_atoms": 0.111, "formation_energy_eV_per_atom": -0.424, "structure_is_from": "the Materials Project"}], "energy_above_that_mixture_meV_per_atom": 25}, "notes_on_the_results": {"notes": ["DFT reaches this structure both by itself and after a learned potential has taken the relaxation's first steps. No distortion of lower symmetry was looked for, except any that an order of spins or orbitals brings, so the crystal may be unstable against one.", "The VRh₃ in the mixture lies 9 meV per atom below a measured form, which is in space group Pm-3m (COD 1523066)."]}, "run_times": {"relaxation_and_ground_state": ["The learned potential PET-OMat, first guess at the structure, which DFT may not use (12 atoms): 16 s on 4 vCPUs (AMD EPYC).", "r²SCAN single point, 4 runs (12 atoms): from 11 s (60 k-points, spin-polarised) to 19 s (192 k-points, light settings) on 4 vCPUs, summing to 62 s.", "r²SCAN single point, 85 runs (spin-polarised): from 9 s (12 atoms, 192 k-points, light settings) to 1.8 min (24 atoms, 96 k-points, light settings) on 16 vCPUs, summing to 40 min.", "r²SCAN relaxation, 18 runs (spin-polarised): from 13 s (12 atoms, 96 k-points, 5 steps) to 1.9 min (24 atoms, 144 k-points, 7 steps) on 16 vCPUs, summing to 18 min.", "r²SCAN single point, 4 runs (spin-polarised, light settings): from 74 s to 4.7 min (both of those: 12 atoms, 192 k-points) on 16 vCPUs (AMD EPYC), summing to 8.8 min.", "r²SCAN single point with band energies (12 atoms, 540 k-points, bands at 401 k-points, spin-polarised): 84 s on 16 vCPUs (AMD EPYC).", "Together these used 18 vCPU-hours."]}}